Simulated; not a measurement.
{"formula": "Ta2Ni2Ga", "space_group": "Cmmm", "property": "electric field gradients and quadrupole couplings", "method": {"name": "r²SCAN", "program": "our DFT code", "known_error": "In our tests on 74 crystals, 83 quadrupole couplings of various elements lay typically 10% from the measured ones, and within 25% four times in five, though small ones can be far off."}, "notes": ["The gradients are for atoms at rest. Vzz is the tensor's principal value of largest size. A coupling is the size of eQVzz/h, for the isotope's tabulated quadrupole moment Q (Stone, IAEA, INDC(NDS)-0833, 2021).", "Spin–orbit coupling is left out, which can move the gradients at and beside Ta. In our tests it moved some heavy elements' by next to nothing, and Bi's in Bi₂Se₃ by over half.", "The gradient at Ni is less sure than the known error says. In our repeats of gradients over 0.3 × 10²¹ V/m² that passed our other checks, our DFT code's and VASP's sizes differed by over a quarter at 17 of 48 sites of Ni and 12 of 44 of Ir, against 4% of all others."], "caution": "Some of these results are doubtful; see the notes after them.", "values": {"sites": {"Ta": {"Vzz_1e21_V_per_m2": -5.1, "asymmetry": 0.8, "isotope": "181Ta", "quadrupole_coupling_size_MHz": 391, "highest_NQR_line_MHz": 78.1}, "Ni": {"Vzz_1e21_V_per_m2": 4.27, "asymmetry": 0.7, "isotope": "61Ni", "quadrupole_coupling_size_MHz": 16.7, "highest_NQR_line_MHz": 9.03}, "Ga": {"Vzz_1e21_V_per_m2": 6.36, "asymmetry": 0.56, "Vzz_axis": "along c", "isotope": "69Ga", "quadrupole_coupling_size_MHz": 26.3, "highest_NQR_line_MHz": 13.8}}}, "structure": {"cell": {"a": 4.088, "b": 12.415, "c": 2.774}, "sites": [["Ta", "4i", 0, 0.1222, 0], ["Ni", "4j", 0, 0.3035, 0.5], ["Ga", "2c", 0.5, 0, 0.5]], "relaxed_in": "r²SCAN", "starting_structure": "a calculated one from the Alexandria database"}, "ground_state": {"method": "r²SCAN", "program": "our DFT code", "energy_above_hull_meV_per_atom": 83, "magnetic_order": "none"}, "notes_on_the_results": {"notes": ["By Löwdin's projections, Ga's p orbital along the axis of Vzz holds 0.76 electrons, and the two across it 0.93 each on average. These counts move charge from anions to cations, so they compare only between sites with like neighbours, and to about 0.03 electron. In our tests an imbalance of under 0.2 electron followed the gradient poorly.", "At Ta and Ni, a coarser mesh of k-points may change the gradient by up to a quarter, or by 0.04 × 10²¹ V/m² where it is small."]}, "run_times": {"this_property": ["Our DFT code, r²SCAN single point with electric field gradients (5 atoms, 5,700 k-points): 18 s on 16 vCPUs (AMD EPYC).", "Our DFT code, r²SCAN single point with electric field gradients (5 atoms, 2,688 k-points): 16 s on 4 vCPUs (AMD EPYC).", "Our DFT code, r²SCAN single point (5 atoms, 1,152 k-points): 13 s on 4 vCPUs (AMD EPYC).", "Together these used 6.7 vCPU-minutes."]}}